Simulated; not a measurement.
{"formula": "NiCuGa6", "space_group": "Cmmm", "property": "plasma frequency and Fermi velocity", "method": {"name": "r²SCAN", "program": "The DFT code and BoltzTraP2 26.3.1", "known_error": "In our tests on 28 metals, its plasma frequencies missed the measured ones by 13% in the median and were mostly too high, most of all in the magnets Fe and FeSn, at 1.7 and 2.6 times the measured."}, "notes": ["BoltzTraP2 interpolated the bands from 678 irreducible k-points. The sums over the Fermi surface are at 300 K, without spin–orbit coupling. The plasma frequency is Drude's, unscreened. All electrons are taken to have one mean free path λ, which isn't calculated. Correlations that make electrons heavier are left out."], "structure": {"cell": {"a": 4.06, "b": 11.619, "c": 5.453}, "sites": [["Ni", "2a", 0, 0, 0], ["Cu", "2d", 0, 0, 0.5], ["Ga", "4l", 0, 0.5, 0.2422], ["Ga", "8n", 0, 0.1828, 0.246]], "relaxed_in": "r²SCAN", "starting_structure": "a calculated one from the Alexandria database"}, "values": {"plasma_frequency_eV": 6.88, "rms_fermi_velocity_1e5_m_per_s": 10.2, "resistivity_times_mean_free_path_1e-16_ohm_m2": 11.0, "lowest_plasma_frequency_eV": 5.37, "highest_plasma_frequency_eV": 8.05, "resistivity_times_mean_free_path_along_best_axis_1e-16_ohm_m2": 8.5, "resistivity_times_mean_free_path_along_worst_axis_1e-16_ohm_m2": 16.2}, "ground_state": {"method": "r²SCAN", "program": "dft", "energy_above_hull_meV_per_atom": 57, "magnetic_order": "none"}, "notes_on_the_results": {"notes": ["The plasma frequency is 8.05 eV along a, 6.97 along c and 5.37 along b, with a root mean square of 6.88. On their own k-mesh, these sums have 0.28 states per eV and atom at the Fermi level.", "The resistivity times λ is 8.50 × 10⁻¹⁶ Ω m² along a, 10.7 along c and 16.2 along b, with a harmonic mean of 11.0.", "The remaining notes are on the crystal's structure and ground state.", "The crystal's relaxation began in space group C2/m with 8 atoms in the primitive cell, and ended within 0.03 Å of the higher symmetry of space group Cmmm."]}, "run_times": {"this_property": ["r²SCAN single point with band energies (8 atoms, 360 k-points, bands at 116 k-points): 20 s on 4 vCPUs (AMD EPYC).", "r²SCAN single point with band energies, 4 runs (8 atoms, 360 k-points): from 10 s (bands at 285 k-points) to 16 s (bands at 320 k-points) on 16 vCPUs (AMD EPYC), summing to 54 s.", "BoltzTraP2, band interpolation and Boltzmann transport, 3 runs (8 atoms, 8 bands): from 12 s (285 irreducible k-points) to 15 s (678 irreducible k-points) on 4 vCPUs (Intel Xeon), summing to 40 s.", "Together these used 18 vCPU-minutes."]}}